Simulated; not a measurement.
{"formula": "LiMnAs", "space_group": "P4/nmm", "property": "relaxed structure and formation energy", "method": {"name": "r²SCAN", "program": "dft", "known_error": "On compounds other than oxides and halides in our tests, it missed measured formation enthalpies by 0.06 eV per atom and volumes by 1.6% on average. Its competing phases and elements may have used one too. Put on one zero, their energies agreed within 0.13 meV per atom in nine of ten, but about one magnetic run in fifty ended in another state."}, "notes": ["A learned potential took the relaxation's first steps, and DFT finished it. No distortion of lower symmetry was looked for, except any that an order of spins or orbitals brings, so the crystal may be unstable against one.", "The hull is built from a list of measured and predicted phases of these elements, in the same method. Most of those were relaxed by a learned potential and then loosely by DFT, which in a few left the potential's cell as it was.", "In our tests the cohesive energies of 22 transition metals missed by 0.4 eV per atom on average, and a compound carries its elements' errors in proportion.", "The formation energy is relative to bcc Li, antiferromagnetic δ-Mn (lower in r²SCAN than its usual form) and black As (not its usual form).", "Its gap is called direct or indirect in the zone of the magnetic cell, which is twice as large as the crystal's primitive cell and folds its bands.", "r²SCAN can choose the wrong magnetic order, or give one to a crystal that really has none."], "caution": "Some of these results are doubtful; see the notes after them.", "values": {"formation_energy_eV_per_atom": -0.714, "energy_above_hull_meV_per_atom": 0, "cohesive_energy_eV_per_atom": 3.27, "band_gap_eV": 0.85, "gap_is_direct": false, "least_direct_gap_eV": 1.49, "density_g_per_cm3": 4.17, "volume_Å3_per_atom": 18.15, "magnetic_order": "antiferromagnetic", "kind_of_order_is_decided_in_this_method": true, "net_moment_μB_per_formula_unit": 0.0, "dimensions_of_bonding": 3, "is_polar": false, "nearest_neighbours_Å": {"Mn–As": 2.56, "Li–As": 2.65}, "neighbours": {"Li": "4 As at 2.65 Å, 4 Li at 2.98 Å and 2 Mn at 3.06 Å [LiAs₄ tetrahedron]", "Mn": "4 As at 2.56 Å, 4 Mn at 2.98 Å and 2 Li at 3.06 Å [MnAs₄ tetrahedron]", "As": "4 Mn at 2.56 Å and 4 Li at 2.65 Å [AsMn₄Li₄ cube]"}, "lowest_mixture_of_other_formulas": [{"formula": "Li7Mn5As6", "space_group": "C222", "share_of_atoms": 0.6, "formation_energy_eV_per_atom": -0.689, "structure_is_from": "our own calculations"}, {"formula": "Li3Mn5As4", "space_group": "P2_1/m", "share_of_atoms": 0.4, "formation_energy_eV_per_atom": -0.595, "structure_is_from": "our own calculations"}], "energy_above_that_mixture_meV_per_atom": -63}, "measured": ["Measured at an unlisted temperature: a = 4.263 Å and c = 6.179 Å (Achenbach and Schuster, Zeitschrift für anorganische und allgemeine Chemie 475, 9, 1981; COD 1534139). The relaxed volume is 3.0% smaller. In the measured cell, the relaxed fractional coordinates put every atom within 0.03 Å of its measured place.", "The measured magnetic order is antiferromagnetic, with k = (0, 0, 1/2), at 1.6 K, by neutron diffraction, on a powder (Beleanu et al., arXiv:1307.6404, 2013).", "The measured ordered moment of its Mn atoms is 3.72 μB, at 1.6 K, by neutron diffraction, on a powder (Beleanu et al., arXiv:1307.6404, 2013).", "The measured Néel temperature is 373.8 K, by neutron diffraction, on a powder (Beleanu et al., arXiv:1307.6404, 2013).", "The measured direction of the moments is along c, at 1.6 K, by neutron diffraction, on a powder (Beleanu et al., arXiv:1307.6404, 2013).", "A real order can be non-collinear, or repeat over a longer distance than any of the few arrangements that are calculated.", "An ordered moment that is measured by neutrons includes the orbital part, and in an antiferromagnet is lowered by zero-point fluctuations of the spins, while a calculated one is the spin within a sphere.", "Measured: density 4.02 g/cm³ (LiMnP type, measured density).", "Measured: volume 18.72 Å³/atom (diffraction)."], "structure": {"origin_choice": 2, "cell": {"a": 4.218, "c": 6.122}, "sites": [["Li", "2a", 0.75, 0.25, 0], ["Mn", "2b", 0.75, 0.25, 0.5], ["As", "2c", 0.25, 0.25, 0.2617]], "relaxed_in": "r²SCAN", "before_relaxation": {"source": "a measured one from the Crystallography Open Database", "space_group": "P4/nmm", "origin_choice": 2, "cell": {"a": 4.263, "c": 6.179}, "sites": [["Li", "2a", 0.75, 0.25, 0], ["Mn", "2b", 0.75, 0.25, 0.5], ["As", "2c", 0.25, 0.25, 0.258]]}}, "notes_on_the_results": {"notes": ["Through its 4 As, Li shares edges with 4 Li and 2 Mn, and corners with 4 Li (Li–As–Li 106°) and 12 Mn. Through its 4 As, Mn shares edges with 2 Li and 4 Mn, and corners with 12 Li and 4 Mn (Mn–As–Mn 111°).", "Another structure of this formula, one from OQMD in space group P4/nmm too, lies 5 meV per atom above the crystal, which counts as a tie, and its volume is about 4% smaller.", "The relaxed crystal is itself among the listed phases, one from the Materials Project, and the Materials Project or the COD lists a sample in its space group.", "Without a U, the gap in r²SCAN of a compound with moments on an open d shell can be several times too narrow."]}, "run_times": {"relaxation_and_ground_state": ["r²SCAN single point, 10 runs (spin-polarised): from 7 s (6 atoms, 96 k-points) to 19 s (6 atoms, 768 k-points) on 4 vCPUs (AMD EPYC), summing to 2.2 min.", "r²SCAN single point, 4 runs (12 atoms, spin-polarised, light settings): from 7 s (200 k-points) to 11 s (250 k-points) on 16 vCPUs (AMD EPYC), summing to 35 s.", "r²SCAN relaxation, 3 runs (spin-polarised): from 9 s (12 atoms, 100 k-points, 2 steps) to 16 s (12 atoms, 105 k-points, 6 steps) on 16 vCPUs (AMD EPYC), summing to 35 s.", "r²SCAN relaxation (12 atoms, 36 k-points, spin-polarised, 6 steps): 11 s on 4 vCPUs (AMD EPYC).", "r²SCAN single point with band energies, 2 runs (12 atoms, 243 k-points, spin-polarised): 8 s (bands at 19 k-points) and 14 s (bands at 79 k-points) on 16 vCPUs (AMD EPYC).", "Together these used 34 vCPU-minutes."]}}